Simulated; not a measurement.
{"material": "amorphous SiO₂/largely crystalline HfO₂ with an oxide layer of Be, at 10.9×10¹⁴ cations/cm²", "family": "thinner and thicker dipole layers between amorphous silica and largely crystalline hafnia", "design": {"dopant": "Be", "codopant": null, "share": 50, "cations": 12}, "added_cations_1e14_per_cm2": {"Be": 10.88}, "method": "Learned potentials made this structure. NEP89 quenched the two films, and PET-MAD relaxed them, and then, with every mass set to 25 u, melted the middle of the stack at 5000 K, held it at 3200 K for 4.5 ps, cooled it to 1400 K in 9 ps and then to 100 K, and relaxed it. r²SCAN at 500 eV (PAW, Γ point, dipole correction) then relaxed it for up to 12 steps, towards 0.12 eV/Å. Atoms tagged 0 stayed where the potentials put them, and those tagged 2 moved as one body. The undoped stacks' and crystalline oxides' values were calculated beforehand in the DFT code, with the same PAW files. A threshold shift is the vacuum step of a blank, which is the same stack with a layer of HfO₂, less this stack's. The blank's layer has as many cations as this one. What HSE06 adds to the blank is taken from a blank with eight. No cell was tested for whether bonds still join the silica to the hafnia.", "check_against_measurements": "At this dose the method failed its check. With La, Al and Y, mean shifts from the blank were 0.37 V off, where predicting no shift gives 0.29, though the three came out in the measured order. From the stack with no layer, which wasn't the check's zero, they were 0.20 V off. The measured values were interpolated or scaled from other doses, and the other elements and quantities are unchecked at this one. No measured shift was compared for Be.", "limits": "There is no silicon channel, gate metal or fixed charge, and the layer was put at the interface by hand. The potentials have no explicit long-range electrostatics. PET-MAD's energies favour large dipoles more than r²SCAN's do, so it probably exaggerates differences between layers. The slab's free faces can set its gap. The melt's height is fixed by an assumed volume for each oxide, which the added thickness mostly repeats.", "note": "This is one small glass. Its step scatters from glass to glass by 0.6 to 1.2 V, depending on the layer, so only the mean of many is a prediction. A state's shares are as the DFT code divides it among the atoms, and another division would give other shares.", "zero_of_the_shifts": "The blank only adds HfO₂ to HfO₂, which should shift nothing, yet its vacuum step lies 0.41 ± 0.05 V from that of the stack with no layer, for an unknown cause. So the zero of these shifts is unsure by about that much, and those from the blank were mostly more negative than the measured ones. This layer's mean shift is negative from the blank and positive from the stack with no layer, so the calculation doesn't show which way it moves a threshold.", "threshold_shift_of_all_cells_V": {"mean": -0.054, "standard_error": 0.084, "cells": 128, "mean_from_the_stack_with_no_layer": 0.356}, "r2SCAN": {"vacuum_step_hafnia_less_silica_eV": -0.434, "slab_gap_eV": 4.451, "highest_filled_state_shares": {"Si": 0.0, "O": 0.95, "Hf": 0.05, "Be": 0.0}, "lowest_empty_state_shares": {"Si": 0.0, "O": 0.4, "Hf": 0.59, "Be": 0.0}, "threshold_shift_V": -1.019, "largest_force_left_eV_per_angstrom": 0.097, "dopants": {"Be": {"effective_coordination_number": 3.26, "oxygen_bond_angstrom": 1.59, "share_of_its_oxygens_on_Si": 0.45, "share_of_its_oxygens_on_Hf": 0.68}}, "Si_O_Si_bridges": 41, "oxygens_on_one_Si": 14, "O_O_bonds": 0}, "structure_from_the_learned_potentials": {"cell_angstrom": [10.5, 10.5, 28.0], "elements": "Si O Si O O O O O O Si O O Si O O O Si O O O Si O O O Si O O O O O Si O Si Si Si Si Si Si O O O O O Si Si O O O Si O O Si O Si Si O O Si O Si O O O O Si O O O O O Si O O O O Hf O O O O Hf O O Hf O Hf Hf O O O O O Hf O Hf O Hf O Hf Hf Hf O Hf O Hf O Hf O Hf O O Hf O O Hf O Hf O O O O O O Hf Hf Hf Hf O O O O Hf O O O O O O O O O Hf O O Be O Be Be Be O O Be O O O Be Be Be O O Be O O Be Be Be O O", "tags": "110101100111101110000000111110101111000111001001001010011001101110010001122221121222121211112112111212122211222112112211121112211222222211112212111111111111111111111111", "positions_angstrom": [[7.003, 4.644, 14.38], [4.842, 8.233, 12.451], [9.562, 9.841, 6.558], [8.269, 0.503, 12.842], [8.583, 8.67, 5.95], [9.426, 3.802, 10.831], [1.97, 0.747, 12.789], [3.155, 3.699, 8.113], [9.185, 4.072, 5.854], [5.688, 3.326, 11.864], [2.096, 10.475, 10.169], [0.036, 1.492, 11.087], [7.8, 7.478, 9.671], [2.905, 9.26, 7.846], [4.331, 9.037, 9.984], [6.055, 3.383, 10.261], [2.809, 9.17, 9.468], [1.441, 1.63, 7.549], [7.373, 2.01, 6.033], [2.531, 6.176, 7.563], [7.741, 3.559, 6.484], [5.068, 5.57, 7.843], [2.299, 7.861, 5.623], [6.284, 1.317, 8.304], [1.14, 0.39, 11.405], [1.414, 3.122, 9.845], [9.003, 8.307, 10.503], [8.8, 6.034, 12.159], [6.443, 9.983, 11.218], [8.574, 0.166, 7.575], [5.487, 8.703, 11.051], [7.752, 3.458, 8.14], [1.559, 6.706, 11.009], [6.993, 2.485, 9.25], [7.216, 0.814, 11.682], [4.162, 8.747, 13.831], [7.122, 0.737, 7.048], [2.515, 6.272, 5.946], [0.587, 4.054, 7.569], [0.226, 9.69, 11.983], [5.981, 1.742, 12.378], [3.366, 5.559, 9.971], [2.121, 0.061, 5.645], [1.067, 1.28, 5.98], [9.344, 5.414, 10.779], [4.037, 5.784, 5.469], [10.129, 0.573, 5.646], [1.936, 7.922, 10.025], [3.575, 5.255, 8.398], [0.416, 9.106, 7.07], [8.306, 4.052, 15.121], [7.108, 8.424, 6.649], [8.766, 8.318, 13.225], [5.492, 5.781, 6.283], [1.964, 9.177, 6.52], [6.457, 7.496, 10.581], [2.596, 6.207, 12.185], [1.657, 3.068, 8.285], [7.347, 8.009, 8.209], [0.357, 3.071, 11.055], [8.382, 5.968, 9.583], [6.373, 9.893, 6.49], [0.404, 5.782, 10.366], [1.17, 3.562, 12.345], [9.791, 8.365, 11.935], [0.985, 2.749, 5.271], [1.237, 5.369, 5.398], [7.791, 1.59, 10.38], [6.233, 7.219, 6.017], [6.572, 4.59, 5.957], [0.334, 4.105, 5.968], [4.912, 10.13, 14.252], [1.419, 0.607, 16.856], [2.3, 8.181, 20.908], [0.537, 3.248, 22.724], [4.049, 7.067, 21.195], [5.795, 5.661, 20.71], [6.024, 6.922, 16.903], [4.138, 6.796, 18.977], [7.554, 0.441, 22.66], [5.547, 0.369, 18.56], [4.045, 3.252, 22.722], [0.544, 0.438, 22.666], [4.043, 1.816, 21.197], [4.172, 3.85, 12.032], [0.549, 7.064, 21.202], [0.858, 2.63, 17.054], [7.541, 3.25, 22.72], [5.301, 2.01, 17.263], [1.027, 6.399, 18.73], [0.494, 1.628, 18.989], [6.687, 4.16, 12.853], [9.292, 4.4, 22.297], [7.432, 1.637, 18.757], [6.01, 5.591, 18.591], [2.288, 0.404, 20.712], [9.237, 0.441, 18.557], [2.968, 6.065, 16.826], [2.377, 2.745, 13.702], [2.291, 4.399, 22.297], [1.922, 10.259, 18.642], [5.793, 2.932, 20.902], [0.732, 6.82, 16.814], [4.042, 5.691, 22.663], [0.539, 1.814, 21.195], [4.056, 8.499, 22.724], [7.703, 8.111, 17.446], [0.145, 9.506, 18.855], [5.794, 4.401, 22.291], [7.549, 8.5, 22.721], [5.8, 8.184, 20.9], [3.985, 8.048, 17.297], [0.209, 4.703, 16.651], [9.292, 5.66, 20.716], [2.706, 5.21, 18.668], [0.58, 7.369, 12.251], [9.302, 9.652, 22.293], [9.303, 8.182, 20.908], [4.288, 2.166, 14.352], [9.274, 10.368, 16.526], [6.843, 0.875, 15.162], [0.554, 8.497, 22.729], [2.525, 8.737, 13.632], [8.564, 10.039, 14.568], [7.152, 2.693, 16.827], [7.545, 1.816, 21.191], [5.802, 9.649, 22.292], [4.55, 4.214, 18.746], [7.558, 9.678, 18.608], [5.797, 0.407, 20.71], [7.54, 5.693, 22.669], [7.549, 7.067, 21.196], [4.046, 0.441, 22.665], [2.29, 2.928, 20.912], [9.298, 0.407, 20.705], [2.286, 5.656, 20.714], [3.859, 9.481, 18.767], [0.205, 9.954, 14.588], [3.931, 1.538, 19.15], [7.132, 8.742, 15.338], [0.543, 5.689, 22.674], [2.301, 9.65, 22.297], [7.464, 6.954, 19.065], [9.291, 2.934, 20.903], [1.795, 7.155, 13.446], [9.399, 7.482, 16.708], [3.49, 5.11, 11.432], [6.147, 7.329, 15.282], [9.395, 4.062, 16.214], [4.565, 7.712, 15.032], [1.53, 6.543, 14.833], [5.439, 1.156, 14.112], [3.218, 4.358, 14.723], [5.406, 9.619, 16.917], [7.257, 4.34, 17.8], [0.319, 10.357, 16.059], [8.137, 6.844, 13.25], [6.001, 9.996, 15.524], [7.051, 6.305, 14.295], [9.267, 2.573, 16.933], [2.669, 5.623, 15.345], [2.05, 8.535, 17.114], [1.124, 2.466, 15.093], [4.49, 3.545, 14.984], [1.426, 9.921, 13.631], [4.112, 2.781, 18.183], [2.536, 3.368, 17.78], [5.878, 4.036, 15.396]]}, "structure_after_r2SCAN": {"cell_angstrom": [10.5, 10.5, 28.0], "elements": "Si O Si O O O O O O Si O O Si O O O Si O O O Si O O O Si O O O O O Si O Si Si Si Si Si Si O O O O O Si Si O O O Si O O Si O Si Si O O Si O Si O O O O Si O O O O O Si O O O O Hf O O O O Hf O O Hf O Hf Hf O O O O O Hf O Hf O Hf O Hf Hf Hf O Hf O Hf O Hf O Hf O O Hf O O Hf O Hf O O O O O O Hf Hf Hf Hf O O O O Hf O O O O O O O O O Hf O O Be O Be Be Be O O Be O O O Be Be Be O O Be O O Be Be Be O O", "tags": "110101100111101110000000111110101111000111001001001010011001101110010001122221121222121211112112111212122211222112112211121112211222222211112212111111111111111111111111", "positions_angstrom": [[6.941, 4.648, 14.206], [4.8, 8.193, 12.322], [9.562, 9.841, 6.558], [8.274, 0.525, 12.751], [8.583, 8.67, 5.95], [9.409, 3.78, 10.697], [1.933, 0.73, 12.695], [3.155, 3.699, 8.113], [9.185, 4.072, 5.854], [5.602, 3.289, 11.766], [2.134, 10.481, 10.118], [0.007, 1.463, 10.97], [7.808, 7.434, 9.632], [2.905, 9.26, 7.846], [4.384, 9.034, 9.89], [5.965, 3.368, 10.169], [2.841, 9.168, 9.453], [1.441, 1.63, 7.549], [7.373, 2.01, 6.033], [2.531, 6.176, 7.563], [7.741, 3.559, 6.484], [5.068, 5.57, 7.843], [2.299, 7.861, 5.623], [6.284, 1.317, 8.304], [1.12, 0.377, 11.31], [1.439, 3.116, 9.843], [9.012, 8.28, 10.4], [8.792, 5.999, 12.05], [6.478, 9.95, 11.151], [8.574, 0.166, 7.575], [5.515, 8.677, 10.971], [7.752, 3.458, 8.14], [1.562, 6.68, 10.928], [6.971, 2.496, 9.226], [7.194, 0.813, 11.62], [4.104, 8.724, 13.68], [7.122, 0.737, 7.048], [2.515, 6.272, 5.946], [0.587, 4.054, 7.569], [0.207, 9.664, 11.838], [5.925, 1.715, 12.276], [3.346, 5.573, 9.957], [2.121, 0.061, 5.645], [1.067, 1.28, 5.98], [9.354, 5.39, 10.677], [4.037, 5.784, 5.469], [10.129, 0.573, 5.646], [1.967, 7.92, 9.99], [3.575, 5.255, 8.398], [0.416, 9.106, 7.07], [8.265, 4.065, 14.894], [7.108, 8.424, 6.649], [8.733, 8.295, 13.094], [5.492, 5.781, 6.283], [1.964, 9.177, 6.52], [6.473, 7.444, 10.549], [2.562, 6.18, 12.138], [1.657, 3.068, 8.285], [7.347, 8.009, 8.209], [0.316, 3.042, 10.993], [8.391, 5.938, 9.481], [6.373, 9.893, 6.49], [0.412, 5.766, 10.261], [1.067, 3.557, 12.298], [9.782, 8.347, 11.832], [0.985, 2.749, 5.271], [1.237, 5.369, 5.398], [7.779, 1.622, 10.348], [6.233, 7.219, 6.017], [6.572, 4.59, 5.957], [0.334, 4.105, 5.968], [4.843, 10.109, 14.081], [1.372, 0.593, 16.676], [2.197, 8.145, 20.691], [0.434, 3.212, 22.506], [3.946, 7.031, 20.978], [5.692, 5.625, 20.492], [5.934, 6.89, 16.707], [4.04, 6.769, 18.779], [7.45, 0.405, 22.443], [5.444, 0.354, 18.34], [3.942, 3.216, 22.504], [0.441, 0.402, 22.449], [3.94, 1.78, 20.979], [4.079, 3.782, 11.943], [0.446, 7.028, 20.984], [0.765, 2.609, 16.888], [7.438, 3.214, 22.502], [5.216, 2.017, 17.073], [0.923, 6.387, 18.528], [0.39, 1.6, 18.782], [6.612, 4.168, 12.683], [9.189, 4.364, 22.079], [7.35, 1.608, 18.54], [5.896, 5.559, 18.387], [2.185, 0.368, 20.494], [9.153, 0.395, 18.372], [2.887, 6.054, 16.652], [2.326, 2.727, 13.597], [2.188, 4.363, 22.079], [1.849, 10.219, 18.45], [5.69, 2.896, 20.684], [0.623, 6.815, 16.624], [3.939, 5.655, 22.445], [0.436, 1.778, 20.977], [3.953, 8.463, 22.506], [7.609, 8.057, 17.266], [0.063, 9.466, 18.632], [5.691, 4.365, 22.073], [7.446, 8.464, 22.504], [5.697, 8.148, 20.682], [3.889, 8.024, 17.105], [0.144, 4.694, 16.452], [9.189, 5.624, 20.498], [2.604, 5.187, 18.47], [0.553, 7.345, 12.148], [9.199, 9.616, 22.075], [9.2, 8.146, 20.69], [4.228, 2.136, 14.245], [9.23, 10.4, 16.34], [6.762, 0.848, 15.013], [0.451, 8.461, 22.511], [2.476, 8.718, 13.48], [8.511, 10.008, 14.449], [7.089, 2.673, 16.652], [7.442, 1.78, 20.973], [5.699, 9.613, 22.074], [4.451, 4.185, 18.546], [7.461, 9.651, 18.378], [5.694, 0.371, 20.492], [7.437, 5.657, 22.451], [7.446, 7.031, 20.978], [3.943, 0.405, 22.447], [2.187, 2.892, 20.694], [9.195, 0.371, 20.488], [2.183, 5.62, 20.496], [3.781, 9.444, 18.579], [0.164, 9.896, 14.436], [3.809, 1.503, 18.922], [7.042, 8.726, 15.157], [0.44, 5.653, 22.456], [2.198, 9.614, 22.079], [7.373, 6.909, 18.86], [9.188, 2.898, 20.686], [1.751, 7.141, 13.33], [9.3, 7.5, 16.452], [3.442, 5.082, 11.406], [6.067, 7.305, 15.11], [9.349, 4.038, 15.98], [4.492, 7.674, 14.86], [1.451, 6.519, 14.681], [5.372, 1.132, 14.0], [3.154, 4.338, 14.594], [5.299, 9.6, 16.714], [7.165, 4.334, 17.595], [0.276, 10.35, 15.888], [8.109, 6.827, 13.119], [5.936, 9.964, 15.349], [6.983, 6.307, 14.122], [9.188, 2.589, 16.727], [2.576, 5.595, 15.198], [1.966, 8.519, 16.907], [1.042, 2.416, 14.934], [4.426, 3.524, 14.86], [1.394, 9.9, 13.516], [4.011, 2.76, 17.978], [2.443, 3.353, 17.584], [5.818, 4.04, 15.214]]}, "run_times": ["melt and quench of 2 cells with the learned potential PET-MAD, 64 runs (168 atoms): 2,757 to 4,748 s each on 4 vCPUs (AMD EPYC, Intel Xeon).", "r²SCAN relaxation, 128 runs (168 atoms): 110 to 756 s each on 16 vCPUs (AMD EPYC, Intel Xeon).", "HSE06 single point, 4 runs (168 atoms): 396 to 638 s each on 16 vCPUs (AMD EPYC, Intel Xeon)."]}